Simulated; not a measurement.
{"formula": "HfTaMo", "space_group": "Amm2", "property": "electric field gradients and quadrupole couplings", "method": {"name": "r²SCAN", "program": "dft", "known_error": "In our tests on 74 crystals, 83 quadrupole couplings of various elements lay typically 10% from the measured ones, and within 25% four times in five, though small ones can be far off."}, "notes": ["The gradients are for atoms at rest. Vzz is the tensor's principal value of largest size. A coupling is the size of eQVzz/h, for the isotope's tabulated quadrupole moment Q (Stone, IAEA, INDC(NDS)-0833, 2021). A site's number counts its element's sites in the structure's order.", "Spin–orbit coupling is left out, which can move the gradients at and beside Hf and Ta. In our tests it moved some heavy elements' by next to nothing, and Bi's in Bi₂Se₃ by over half."], "caution": "Some of these results are doubtful; see the notes after them.", "values": {"sites": {"Hf1": {"Vzz_1e21_V_per_m2": 2.43, "asymmetry": 0.08, "Vzz_axis": "along a (towards a neighbouring Hf)", "isotope": "177Hf", "quadrupole_coupling_size_MHz": 198, "highest_NQR_line_MHz": 42.5}, "Hf2": {"Vzz_1e21_V_per_m2": 3.87, "asymmetry": 0.16, "Vzz_axis": "at 65° to its shortest bond (to Ta)", "isotope": "177Hf", "quadrupole_coupling_size_MHz": 316, "highest_NQR_line_MHz": 67.5}, "Ta1": {"Vzz_1e21_V_per_m2": 4.7, "asymmetry": 0.6, "isotope": "181Ta", "quadrupole_coupling_size_MHz": 361, "highest_NQR_line_MHz": 74.4}, "Ta2": {"Vzz_1e21_V_per_m2": 4.07, "asymmetry": 1.0, "isotope": "181Ta", "quadrupole_coupling_size_MHz": 312, "highest_NQR_line_MHz": 59.7}, "Mo1": {"Vzz_1e21_V_per_m2": 6.09, "asymmetry": 0.03, "isotope": "95Mo", "quadrupole_coupling_size_MHz": 3.24, "highest_NQR_line_MHz": 0.972}, "Mo2": {"Vzz_1e21_V_per_m2": -4.14, "asymmetry": 0.58, "isotope": "95Mo", "quadrupole_coupling_size_MHz": 2.2, "highest_NQR_line_MHz": 0.624}, "Mo3": {"Vzz_1e21_V_per_m2": -2.25, "asymmetry": 0.73, "isotope": "95Mo", "quadrupole_coupling_size_MHz": 1.2, "highest_NQR_line_MHz": 0.332}}}, "structure": {"cell": {"a": 8.884, "b": 5.495, "c": 9.251}, "sites": [["Hf", "4c", 0.1928, 0, 0], ["Hf", "4c", 0.317, 0, 0.3337], ["Ta", "4c", 0.2555, 0, 0.665], ["Ta", "4d", 0, 0.2449, 0.254], ["Mo", "2a", 0, 0, 0.5003], ["Mo", "2b", 0.5, 0, 0.8374], ["Mo", "4e", 0.5, 0.2413, 0.0807]], "relaxed_in": "r²SCAN", "starting_structure": "a calculated one from the Alexandria database"}, "ground_state": {"method": "r²SCAN", "program": "dft", "energy_above_hull_meV_per_atom": 46, "magnetic_order": "none"}, "notes_on_the_results": {"notes": ["At Ta1, Ta2, Mo1, Mo2 and Mo3, a coarser mesh of k-points may change the gradient by up to a quarter, or by 0.04 × 10²¹ V/m² where it is small.", "Where the asymmetry is near 1, Vzz's sign and axis say little.", "The remaining notes are on the crystal's structure and ground state.", "Another structure of this formula, one from Alexandria in space group Imma, lies 32 meV per atom below the crystal."]}, "run_times": {"this_property": ["r²SCAN single point with electric field gradients (12 atoms, 864 k-points): 56 s on 16 vCPUs (Intel Xeon).", "r²SCAN single point with electric field gradients (12 atoms, 384 k-points): 1.9 min on 4 vCPUs (Intel Xeon).", "Together these used 22 vCPU-minutes."]}}